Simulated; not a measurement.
{"formula": "TbOCl", "space_group": "P4/nmm", "property": "Seebeck coefficient against doping and temperature", "of": {"carriers": "electrons"}, "method": {"name": "Boltzmann equation at a constant relaxation time, on HSE06's bands without spin–orbit coupling, as our own script fitted them to its levels and r²SCAN's", "program": "Our DFT code and BoltzTraP2 26.3.1", "known_error": "In our only tests with gaps over 1 eV in r²SCAN, on three oxides and TiCoSb, whose gaps reach 2.2 eV, it fell short of all 14 measured coefficients, typically by a third. Those tests were with spin–orbit coupling."}, "notes": ["BoltzTraP2 interpolated the bands from 225 k-points that symmetry leaves distinct, and misses further points near the edges by about 2 meV.", "Each mass is that of one parabolic band with as many electrons and the same conductivity or Seebeck coefficient.", "The values without an axis are for grains of all orientations side by side.", "While one sign of carrier conducts, the coefficient depends on how the relaxation time changes with energy, and not on its length. The second set of values has scattering in proportion to the density of states, which in doped crystals missed measurements by more, nearly always falling short, and sometimes had the wrong sign.", "Doping only moves the Fermi level in the static crystal's bands, which is crude at 10²¹ per cm³. Phonon drag and polarons are left out, and whether the crystal can be so doped or so heated isn't calculated.", "The remaining notes are on the crystal's structure and ground state.", "Tb is calculated as trivalent, with its 4f electrons held in the core, so their moment and levels are left out. Its PAW file is pslibrary's, regenerated with an added f projector that was set by agreement with VASP.", "Tb's filled 4f level can really lie above the anions' bands, and narrow the gap greatly.", "The gap in r²SCAN is usually too narrow, unless a real 4f level lies inside it."], "caution": "Some of these results are doubtful; see the notes after them.", "values": {"net_doping_per_cm3": [1e+18, 1e+19, 1e+20, 1e+21], "seebeck_coefficient_microvolt_per_K": {"300 K": [-406, -214, -70, -60], "600 K": [-500, -304, -139, -110], "900 K": [-587, -392, -222, -155]}, "seebeck_coefficient_with_scattering_by_density_of_states_microvolt_per_K": {"300 K": [-359, -174, -44, 65], "600 K": [-446, -251, -84, 48], "900 K": [-501, -305, -123, 18]}, "seebeck_coefficient_by_axis_microvolt_per_K": {"a": {"300 K": [-406, -214, -69, -67], "600 K": [-499, -304, -137, -114], "900 K": [-585, -390, -220, -155]}, "c": {"300 K": [-405, -214, -71, -43], "600 K": [-502, -307, -143, -99], "900 K": [-591, -396, -226, -155]}}, "conductivity_over_relaxation_time_1e18_per_ohm_m_s": {"300 K": [0.057, 0.57, 5.4, 40], "600 K": [0.055, 0.55, 5.3, 37], "900 K": [0.05, 0.5, 4.7, 33]}, "conductivity_over_relaxation_time_by_axis_1e18_per_ohm_m_s": {"a": {"300 K": [0.064, 0.64, 6.0, 43], "600 K": [0.062, 0.62, 6.0, 41], "900 K": [0.056, 0.56, 5.3, 36]}, "c": {"300 K": [0.042, 0.42, 4.0, 34], "600 K": [0.042, 0.41, 4.1, 30], "900 K": [0.038, 0.38, 3.7, 26]}}, "fermi_level_above_the_conduction_band_bottom_eV": {"300 K": [-0.06, 0.01, 0.15, 0.45], "600 K": [-0.17, -0.04, 0.13, 0.41], "900 K": [-0.31, -0.13, 0.08, 0.35]}, "conductivity_mass_in_electron_masses": {"300 K": [0.5, 0.5, 0.52, 0.7], "600 K": [0.51, 0.51, 0.53, 0.76], "900 K": [0.56, 0.56, 0.6, 0.86]}, "seebeck_mass_in_electron_masses": {"300 K": [0.51, 0.5, 0.52, 2.0], "600 K": [0.52, 0.53, 0.59, 2.0], "900 K": [0.69, 0.7, 0.83, 2.1]}, "highest_power_factor_over_relaxation_time_1e10_W_per_m_K2_s": {"300 K": 15, "600 K": 45, "900 K": 78}, "doping_at_that_power_factor_per_cm3": {"300 K": 1e+21, "600 K": 1e+21, "900 K": 1e+21}, "seebeck_coefficient_at_that_power_factor_microvolt_per_K": {"300 K": -60, "600 K": -110, "900 K": -155}, "with_a_coefficient_of_at_least_100_microvolt_per_K": {"highest_power_factor_over_relaxation_time_1e10_W_per_m_K2_s": {"300 K": 3.0}, "doping_at_that_power_factor_per_cm3": {"300 K": 3e+19}, "seebeck_coefficient_at_that_power_factor_microvolt_per_K": {"300 K": -139}}, "gap_of_these_bands_eV": 6.42}, "structure": {"origin_choice": 2, "cell": {"a": 3.903, "c": 6.687}, "sites": [["Tb", "2c", 0.25, 0.25, 0.1687], ["O", "2a", 0.75, 0.25, 0], ["Cl", "2c", 0.25, 0.25, 0.6293]], "relaxed_in": "r²SCAN", "starting_structure": "a calculated one from the Open Quantum Materials Database"}, "ground_state": {"method": "r²SCAN", "program": "our DFT code", "energy_above_hull_meV_per_atom": 0, "magnetic_order_without_4f_moments": "none"}, "notes_on_the_results": {"notes": ["The bands are r²SCAN's, corrected by a fit to HSE06's own levels at 60 k-points. Near the edges the fit misses a point that is left out of it by about 7 meV, on average.", "The bands have a gap of 6.42 eV, against a gap of 5.55 eV in r²SCAN. The 4f electrons of Tb are held in the core. That leaves out their moments, which would scatter the carriers, and their levels, which may lie in the gap and trap them.", "Within 0.3 eV of their bottom, the conduction bands have minima at Γ (one valley).", "These bands leave out spin–orbit coupling, which our DFT code can't give with the PAW files that we made to hold 4f in the core. It would change the coefficient wherever it splits or moves a band's edge. In VASP's r²SCAN, the bands have a gap of 5.51 eV with it, and a gap of 5.58 eV without.", "The highest power factor is sought among the dopings of 10¹⁷ to 10²¹ per cm³ that give the coefficient the carriers' own sign, and leave the Fermi level within 0.5 eV of the gap. At 300, 600 and 900 K it is still rising at one of those limits. At 300 K its coefficient is under 100 μV/K in size, so the carriers' own conduction of heat would leave a poor thermoelectric."]}, "run_times": {"this_property": ["Our DFT code, r²SCAN single point with band energies, 5 runs (6 atoms, 96 k-points): from 7 s (bands at 12 k-points) to 11 s (bands at 147 k-points) on 4 vCPUs (Intel Xeon), summing to 43 s.", "Gaussian-process model of a hybrid's correction to the bands, 3 runs: 1 to 2 s each on 4 vCPUs (AMD EPYC), summing to 5 s.", "Our DFT code, HSE06 single point with band energies, 2 runs (6 atoms, 75 k-points, light settings): 62 s (bands at 20 k-points) and 95 s (bands at 28 k-points) on 16 vCPUs (Intel Xeon).", "BoltzTraP2, band interpolation and Boltzmann transport (6 atoms, 9 bands, 225 irreducible k-points): 6 s on 4 vCPUs (AMD EPYC).", "BoltzTraP2, band interpolation and search for valleys (6 atoms, 9 bands, 225 irreducible k-points): 3 s on 4 vCPUs (AMD EPYC).", "Together these used 46 vCPU-minutes."]}}